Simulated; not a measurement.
{"conductor": "Al3Zr (D023)", "space_group": "I4/mmm (139)", "shape": "a free-standing wire along [110]", "atoms_in_the_bare_cut's_repeat": "Al36Zr12", "nominal_diameter_nm_at_r²SCAN's_lattice": 1.36, "series": ["The wires of Al3Zr (D023) along [110]", "Conductors' bare wires of about 1.25 nm in diameter"], "about": "The ballistic conductance counts the channels that are open along the current, with the atoms at rest. It's the most that this perfect periodic structure could pass, with ideal contacts, and isn't a resistivity: a real line conducts far less once it's longer than a mean free path, and roughness can scatter its surface's states most.", "method": "Plane-wave PAW DFT in VASP, in r²SCAN, PBEsol, RPBE and PBEsol+SOC, at 450 eV, with the datasets Al and Zr_sv, about 11 Å of vacuum and no dipole correction. The structure is r²SCAN's, and in PBEsol and RPBE it's scaled evenly to that method's own bulk volume, without being relaxed again. PBEsol+SOC adds spin–orbit coupling to PBEsol's converged potential from a run with no spin, without further self-consistency. The self-consistent run, which gives the work function, has a Gaussian smearing of 0.06 eV, and k-points that span 60 Å or more. In its fixed potential we took the bands and their slopes at 36 k-points in r²SCAN, on a mesh that is 3 times as fine near the Fermi level. Our own script then continued each level linearly across its cell of that mesh, found the chemical potential at 300 K, and averaged the number of open channels over the electrons' energies. The bulk's values are calculated likewise, along the same direction. The nominal diameter and cross-section are those of a cylinder that holds the conductor's atoms at the bulk's mean volume for an atom. The excess energy is at 0 K, over as much of the bulk crystal as its atoms make. 1 fΩ m² is 10⁻¹⁵ Ω m², and one quantum is 77.5 µS.", "structure_found_by": "Of the round cuts of about this diameter through the crystal, we took the one that breaks the fewest bonds for its girth and keeps near the formula, by a count of bonds and not by DFT. It keeps r²SCAN's bulk lattice along its axis, in the shortest repeat. PBEsol relaxed all its atoms, both as cut and from a shaken start with no symmetry. The shaken one ended no lower, to within 13 meV, so r²SCAN then relaxed the other. Longer repeats and other packings weren't searched, so it needn't be the lowest form, and a real wire might reconstruct or break up. r²SCAN's relaxation has 0.1 eV of smearing, and k-points that span 80 Å or more. With those it also tried a start with parallel moments and one with mixed signs. The cell is 0.029 eV lower with moments, so it was relaxed again with them, and the other methods start from those. Each method's final run also started from larger moments, whose state is taken, with no further relaxation, if it's over 3 meV lower. Another magnetic order may be lower still.", "tests": "Our sums gave free electrons' exact conductance within 1% in one, two and three dimensions, but they can miscount at a node or a small gap, usually upwards, unless the mesh there is very fine. Several metals' bulk conductances are within about 1% of those that a second code, our DFT code, gave by another method, and CoSi's and CuAl2's within 3%. A finer mesh moved most tested bulks' by at most about 1%. In six wires, of Cu, Ru, Mo, NiAl, CoSi and NbAs, a cutoff of 600 eV, 5 Å more vacuum or denser k-points in the self-consistent run moved r²SCAN's conductance by at most 1.3%, its excess energy by 0.2% and its work function by 0.09 eV (2%). Two other settings matter more. ", "lab_check": "The conductance hasn't been checked against measurements. The work functions missed our check, on 24 clean faces of ten elements, in films of 1.5 nm or more, against Derry, Kern and Worth's recommended values (as arXiv:1902.07811 quotes them). On average r²SCAN's were 0.28 eV (5.9%) off, PBEsol's 0.20 eV (4.2%) and RPBE's 0.41 eV (8.7%), mostly too low, where our mark was 5%. Their changes between faces were 38 to 43% off, against a mark of 35%, though about 89% had the right sign.", "doubts": ["Some of these results are doubtful; see the notes after them."], "results": {"r²SCAN": {"ballistic_conductance_along": {"[110]": {"in_quanta_of_2e2_over_h": 5.63, "per_area_of_the_cross_section_per_fOhm_m2": 0.299, "the_bulk's_per_fOhm_m2": 0.43, "over_the_bulk's": 0.696, "quanta_with_the_chemical_potential_shifted_by_eV": {"-0.2": 5.06, "-0.1": 4.23, "+0.1": 5.59, "+0.2": 5.05}, "percent_in_the_up_spin": 60, "conductivity_over_the_bulk's_if_all_states_had_one_lifetime": 0.283}}, "density_of_states_at_the_chemical_potential_per_eV_and_atom_of_the_conductor": 0.443, "the_bulk's_density_of_states": 0.238, "work_function_eV": 3.99, "excess_energy_eV_per_atom": 0.556, "excess_energy_per_nominal_surface_J_m2": 1.77, "moments_in_the_atoms'_spheres_muB": {"least": -0.1, "most": 0.37, "sum": 1.12}}, "PBEsol": {"lengths_scaled_by": 0.9977, "ballistic_conductance_along": {"[110]": {"in_quanta_of_2e2_over_h": 5.56, "per_area_of_the_cross_section_per_fOhm_m2": 0.297, "the_bulk's_per_fOhm_m2": 0.435, "over_the_bulk's": 0.683, "quanta_with_the_chemical_potential_shifted_by_eV": {"-0.2": 4.77, "-0.1": 5.09, "+0.1": 7.17, "+0.2": 4.76}, "conductivity_over_the_bulk's_if_all_states_had_one_lifetime": 0.205}}, "density_of_states_at_the_chemical_potential_per_eV_and_atom_of_the_conductor": 0.583, "the_bulk's_density_of_states": 0.256, "work_function_eV": 4.0, "excess_energy_eV_per_atom": 0.577, "excess_energy_per_nominal_surface_J_m2": 1.84, "moments_in_the_atoms'_spheres_muB": "none"}, "RPBE": {"lengths_scaled_by": 1.0113, "ballistic_conductance_along": {"[110]": {"in_quanta_of_2e2_over_h": 5.54, "per_area_of_the_cross_section_per_fOhm_m2": 0.288, "the_bulk's_per_fOhm_m2": 0.422, "over_the_bulk's": 0.681, "quanta_with_the_chemical_potential_shifted_by_eV": {"-0.2": 4.98, "-0.1": 4.54, "+0.1": 6.29, "+0.2": 5.16}, "percent_in_the_up_spin": 52, "conductivity_over_the_bulk's_if_all_states_had_one_lifetime": 0.218}}, "density_of_states_at_the_chemical_potential_per_eV_and_atom_of_the_conductor": 0.589, "the_bulk's_density_of_states": 0.261, "work_function_eV": 3.86, "excess_energy_eV_per_atom": 0.489, "excess_energy_per_nominal_surface_J_m2": 1.52, "moments_in_the_atoms'_spheres_muB": {"least": -0.03, "most": 0.13, "sum": 0.44}}, "PBEsol+SOC": {"lengths_scaled_by": 0.9977, "ballistic_conductance_along": {"[110]": {"in_quanta_of_2e2_over_h": 5.29, "per_area_of_the_cross_section_per_fOhm_m2": 0.282, "the_bulk's_per_fOhm_m2": 0.434, "over_the_bulk's": 0.65, "quanta_with_the_chemical_potential_shifted_by_eV": {"-0.2": 4.75, "-0.1": 4.99, "+0.1": 7.09, "+0.2": 4.57}, "conductivity_over_the_bulk's_if_all_states_had_one_lifetime": 0.186}}, "density_of_states_at_the_chemical_potential_per_eV_and_atom_of_the_conductor": 0.594, "the_bulk's_density_of_states": 0.256}}, "agreement_on_the_conductance_per_area": {"[110]": {"range_across_methods_as_percent_of_their_mean": 6, "it_is": "below the bulk's in every method"}}, "inside_the_wire": {"about": "In r²SCAN. The shares of the conductance along [110] weigh each state by its projections on the atoms' spheres, which favour d orbitals.", "a_bond_joins_atoms_of_the_ideal_cut_within_A": 3.4, "percent_of_the_bulk's_bonds_lost": 19, "mean_change_in_a_bond's_length_percent": -1.0, "widest_distance_across_between_nuclei_A": 12.9, "percent_of_atoms_that_lost_a_bond": 58, "percent_of_the_conductance_on_those": 67}, "structure_in_r²SCAN": {"repeat_A": [[5.654, 0.0, 0.0]], "currents'_directions": {"[110]": [1.0, 0.0, 0.0]}, "atoms_A": [["Zr", 0.0, 5.289, 11.275], ["Al", 2.827, 5.293, 11.443], ["Al", 4.23, 6.702, 9.307], ["Al", 1.424, 6.702, 9.307], ["Al", 1.398, 3.789, 9.303], ["Al", 4.256, 3.789, 9.303], ["Zr", 2.827, 8.101, 11.309], ["Al", 0.0, 8.093, 11.437], ["Al", 4.269, 6.677, 13.541], ["Al", 1.385, 6.677, 13.541], ["Zr", 2.827, 2.534, 11.355], ["Al", 0.0, 2.482, 11.403], ["Al", 1.379, 3.941, 13.536], ["Al", 4.275, 3.941, 13.536], ["Zr", 0.0, 5.278, 7.333], ["Al", 2.827, 5.277, 7.228], ["Al", 1.447, 9.596, 9.344], ["Al", 4.207, 9.596, 9.344], ["Zr", 2.827, 8.133, 7.319], ["Al", 0.0, 8.11, 7.222], ["Al", 1.36, 9.49, 13.478], ["Al", 4.294, 9.49, 13.478], ["Zr", 2.827, 2.43, 7.361], ["Al", 0.0, 2.192, 7.176], ["Al", 4.255, 0.844, 9.297], ["Al", 1.399, 0.844, 9.297], ["Al", 0.0, 5.329, 15.648], ["Zr", 2.827, 5.331, 15.753], ["Zr", 0.0, 10.867, 11.385], ["Al", 2.827, 11.178, 11.541], ["Al", 4.309, 1.161, 13.525], ["Al", 1.345, 1.161, 13.525], ["Al", 2.827, 8.221, 15.305], ["Zr", 0.0, 8.058, 15.723], ["Al", 1.417, 6.686, 5.195], ["Al", 4.237, 6.686, 5.195], ["Al", 2.827, 2.436, 15.335], ["Al", 4.219, 3.802, 5.282], ["Al", 1.435, 3.802, 5.282], ["Zr", 0.0, 2.606, 15.764], ["Zr", 0.0, -0.288, 11.463], ["Al", 2.827, -0.38, 11.557], ["Zr", 0.0, 10.898, 7.348], ["Al", 2.827, 11.255, 7.237], ["Al", 4.193, 12.345, 9.392], ["Al", 1.461, 12.345, 9.392], ["Al", 4.25, 9.604, 5.255], ["Al", 1.404, 9.604, 5.255]], "their_moments_muB": [-0.02, 0.0, 0.0, 0.0, 0.0, 0.0, 0.01, 0.0, 0.0, 0.0, 0.03, 0.0, 0.0, 0.0, 0.04, 0.0, 0.0, 0.0, 0.06, 0.0, 0.0, 0.0, 0.02, 0.01, 0.0, 0.0, 0.02, -0.09, 0.12, -0.01, 0.0, 0.0, 0.0, 0.35, 0.01, 0.01, 0.0, 0.04, 0.04, 0.31, 0.06, 0.0, 0.07, 0.0, 0.01, 0.01, 0.03, 0.03]}, "notes_on_the_results": {"doubts": ["It has moments in r²SCAN, unlike the bulk in these runs. r²SCAN tends to overestimate a metal's moments, so they may be too large or spurious.", "The methods differ by over half on the largest moment, which is part of their spread.", "Its moments gain only 29 meV, on few k-points, and weren't checked on denser ones, which removed some such gains in other wires.", "PBEsol's state has some spin, which PBEsol+SOC leaves out, so their difference needn't have the size, or even the sign, of spin–orbit coupling's own effect."]}, "run_times": ["r²SCAN relaxation of a bulk crystal, in VASP, 2 runs (8 atoms): 1,002 to 1,015 s each on 16 vCPUs (Intel Xeon).", "r²SCAN bands of a bulk crystal, in VASP (8 atoms): 2,958 s on 32 vCPUs (AMD EPYC).", "PBEsol relaxation of a bulk crystal, in VASP, 2 runs (8 atoms): 116 to 493 s each on 16 vCPUs (AMD EPYC).", "PBEsol bands of a bulk crystal, in VASP (8 atoms): 1,042 s on 32 vCPUs (Intel Xeon).", "RPBE relaxation of a bulk crystal, in VASP, 2 runs (8 atoms): 124 to 1,514 s each on 16 vCPUs (AMD EPYC, Intel Xeon).", "RPBE bands of a bulk crystal, in VASP (8 atoms): 1,830 s on 32 vCPUs (AMD EPYC).", "PBEsol bands with spin–orbit coupling of a bulk crystal, in VASP (8 atoms): 4,928 s on 32 vCPUs (Intel Xeon).", "PBEsol relaxation of a wire, in VASP, 2 runs (48 atoms): 1,646 to 2,166 s each on 32 vCPUs (AMD EPYC).", "r²SCAN relaxation of a wire, in VASP, 2 runs (48 atoms): 1,942 to 3,361 s each on 32 vCPUs (AMD EPYC).", "r²SCAN single point of a wire, in VASP, 3 runs (48 atoms): 3,340 to 5,738 s each on 32 vCPUs (AMD EPYC, Intel Xeon).", "r²SCAN relaxation of a wire, in VASP, which ended unfinished (48 atoms): 7,370 s on 32 vCPUs (AMD EPYC).", "r²SCAN bands of a wire, in VASP (48 atoms): 10,232 s on 32 vCPUs (Intel Xeon).", "r²SCAN single point of a bulk crystal, in VASP (8 atoms): 1,781 s on 16 vCPUs (AMD EPYC).", "PBEsol bands of a wire, in VASP (48 atoms): 5,044 s on 32 vCPUs (AMD EPYC).", "PBEsol single point of a wire, in VASP (48 atoms): 854 s on 32 vCPUs (AMD EPYC).", "PBEsol single point of a bulk crystal, in VASP (8 atoms): 991 s on 16 vCPUs (AMD EPYC).", "RPBE bands of a wire, in VASP (48 atoms): 6,116 s on 32 vCPUs (AMD EPYC).", "RPBE single point of a wire, in VASP (48 atoms): 1,208 s on 32 vCPUs (AMD EPYC).", "RPBE single point of a bulk crystal, in VASP (8 atoms): 856 s on 16 vCPUs (AMD EPYC).", "PBEsol bands with spin–orbit coupling of a wire, in VASP (48 atoms): 11,207 s on 32 vCPUs (AMD EPYC)."]}